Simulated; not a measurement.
{"formula": "ScHfRhIr", "space_group": "F-43m", "property": "plasma frequency and Fermi velocity", "method": {"name": "r²SCAN", "program": "The DFT code and BoltzTraP2 26.3.1", "known_error": "In our tests on 28 metals, its plasma frequencies missed the measured ones by 13% in the median and were mostly too high, most of all in the magnets Fe and FeSn, at 1.7 and 2.6 times the measured."}, "notes": ["BoltzTraP2 interpolated the bands from 104 irreducible k-points. The sums over the Fermi surface are at 300 K, without spin–orbit coupling. The plasma frequency is Drude's, unscreened. All electrons are taken to have one mean free path λ, which isn't calculated. Correlations that make electrons heavier are left out."], "values": {"plasma_frequency_eV": 5.57, "rms_fermi_velocity_1e5_m_per_s": 5.84, "resistivity_times_mean_free_path_1e-16_ohm_m2": 9.82}, "structure": {"cell": {"a": 6.475}, "sites": [["Sc", "4a", 0, 0, 0], ["Hf", "4b", 0.5, 0.5, 0.5], ["Rh", "4c", 0.25, 0.25, 0.25], ["Ir", "4d", 0.75, 0.75, 0.75]], "relaxed_in": "r²SCAN", "starting_structure": "a calculated one from the Alexandria database"}, "ground_state": {"method": "r²SCAN", "program": "dft", "energy_above_hull_meV_per_atom": 18, "magnetic_order": "none"}, "notes_on_the_results": {"notes": ["On their own k-mesh, these sums have 0.59 states per eV and atom at the Fermi level."]}, "run_times": {"this_property": ["r²SCAN single point with band energies, 3 runs (4 atoms, 9×9×9 k-mesh): from 7 s (bands at 47 k-points) to 18 s (bands at 320 k-points) on 4 vCPUs (AMD EPYC), summing to 34 s.", "BoltzTraP2, band interpolation and Boltzmann transport, 2 runs (4 atoms, 4 bands): 9 s (47 irreducible k-points) and 9 s (104 irreducible k-points) on 4 vCPUs (AMD EPYC).", "Together these used 3.5 vCPU-minutes."]}}